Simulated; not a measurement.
{"formula": "TiGeO4", "space_group": "P2_1/c", "property": "point defect", "of": {"defect": "O vacancy", "site": ["O", "4e", 0.3534, 0.7023, 0.6571]}, "method": {"name": "r²SCAN supercell at one k-point, searched from several starting structures in PBEsol, corrected for its size, and set against HSE06's band edges", "program": "VASP 6.6.1, with our DFT code for the band edges and the permittivity, and pydefect 0.10.1 for the correction", "known_error": "Seven anion vacancies' levels were 0.6 eV from measured ones on average; formation energies were 0.5 eV off for Schottky and Frenkel pairs, nearly all in halides, and a like calculation of neutral oxygen vacancies was 0.8 eV off."}, "notes": ["In such a compound of Ti, HSE06's gap may be too wide as well as too narrow, and the levels' depths err with it. The edges' error also passes into the formation energies of charged states, and of those with a shallow or localised carrier.", "The remaining notes are on the crystal's structure and ground state.", "The gap in r²SCAN is typically 20 to 30% too narrow, by our tests."], "caution": "Some of these results are doubtful; see the notes after them.", "structure": {"cell": {"a": 5.373, "b": 4.492, "c": 5.347, "beta": 113.47}, "sites": [["Ti", "2a", 0, 0, 0], ["Ge", "2d", 0.5, 0, 0.5], ["O", "4e", 0.1603, 0.1864, 0.3554], ["O", "4e", 0.3534, 0.7023, 0.6571]], "relaxed_in": "r²SCAN", "starting_structure": "a calculated one from the Alexandria database"}, "values": {"host_band_gap_eV": 3.22, "stable_charges": [2, 0], "further_charges_may_be_stable": true, "transition_levels": [{"charges": "+2/0", "above_valence_band_eV": 2.87, "below_conduction_band_eV": 0.35}], "formation_energy_with_fermi_level_at_valence_band_top_eV": {"+2": -3.52, "+1": -0.5, "0": 2.23}, "formation_energy_with_fermi_level_in_mid_gap_eV": -0.3, "growth_for_these_energies": {"favours_the_defect": "most", "chemical_potentials_from_elements_at_0_K_eV": {"O": -2.73}, "in_equilibrium_with": ["the phases into which the crystal would decompose, in its place", "elemental Ge", "solid GeO₂ from the Materials Project"]}, "opposite_growth": {"chemical_potentials_from_elements_at_0_K_eV": {"O": -1.1}, "in_equilibrium_with": ["the phases into which the crystal would decompose, in its place", "O₂ gas at 1000 K and 1 bar"], "adds_to_formation_energy_eV": 1.63}, "capture_of_a_carrier": {"charge_before": 0, "captures": "hole", "zero_phonon_line_eV": 2.72, "relaxation_energy_eV": 1.27, "mean_phonon_energy_meV": 51, "huang_rhys_factor": 24.8, "classical_barrier_to_nonradiative_capture_eV": 0.41, "emission_peak_if_radiative_eV": 1.45, "emission_width_at_300_K_eV": 0.69}}, "ground_state": {"method": "r²SCAN", "program": "our DFT code", "energy_above_hull_meV_per_atom": 46, "magnetic_order": "none"}, "notes_on_the_results": {"notes": ["Charges from +2 to 0 were calculated, in a supercell of 96 atoms whose images lie 10.7 Å apart. There, at one mean-value k-point, away from Γ, VASP relaxed seven defect structures with PBEsol, and then, with r²SCAN, the best at each charge that the defect held. A relaxation stops, often at its first step in the second functional, once it is predicted to gain under 4 meV more in the first or 8 meV in the second, and that gain is counted. One that runs out of steps may have up to 50 meV left. The size correction (after Kumagai and Oba) uses a static permittivity of 33 to 188 by axis. Of two sites it is on the one that is lowest at a charge of +2, by 0.25 eV in PBEsol. Its other charges were started only there, and on another site its levels may differ.", "Aligned by the mean electrostatic potential, HSE06's valence-band top lies 0.76 eV below r²SCAN's, and its conduction-band bottom 0.53 eV above r²SCAN's, whose gap is 1.93 eV with the supercell's settings. Unless it is said below, a deep level stays put while those edges move, so its depth changes by that edge's shift.", "The level (+2/0) takes more than one electron at once (negative U), and there the charge +1 lies 0.15 eV higher.", "At a charge of +2, its 2 nearest Ge (at first 1.91 Å away) move about 0.25 Å outwards, and its nearest Ti (at first 1.97 Å away) moves about 0.3 Å outwards. At a charge of 0, its 2 nearest Ge (at first 1.91 Å away) move by up to 0.2 Å inwards, and its nearest Ti (at first 1.97 Å away) moves about 0.25 Å outwards.", "These energies put the crystal 46 meV per atom above its competing phases of other formulas, so it is taken as level with them, which narrows the chemical potentials' range or fixes them.", "At a charge of 0 the defect can capture a hole from the valence-band top, which frees 2.72 eV. The atoms then move, by 5.1 amu^½ Å in mass-weighted distance, and give 1.27 eV to phonons, so the emission peaks at 1.45 eV. Of that relaxation, 0.33 eV is the correction for the cell's size, mostly for the ions' polarisation beyond it. The motion and its forces are only those within the cell. By the forces that set off that motion, the phonons' mean energy is 51 meV, and so the Huang–Rhys factor is 25. That makes the band 0.60 eV wide at half its height in the cold, and 0.69 eV at 300 K. The two states' parabolas cross 0.41 eV up, which is the classical barrier to capture without light. Any error in HSE06's gap passes into these energies. This capture is at the level (+1/0), 2.72 eV above the valence-band top and 0.50 eV below the conduction-band bottom. That isn't among the levels above, since the state at a charge of +1 misses being stable by 0.15 eV where it comes nearest. In that state, with one unpaired electron and 51% of the atoms' spin on two Ti, its 2 nearest Ge (at first 1.91 Å away) move about 0.2 Å outwards, and its nearest Ti (at first 1.97 Å away) moves about 0.25 Å outwards. Stiff modes rule the phonons' mean energy, so the Huang–Rhys factor is a lower bound. In our tests in GaN, this method's emission peaks were 0.15 to 0.9 eV too low.", "No run was made at a negative charge, since the search stops where PBEsol shows no level of the defect's own for more electrons, so such a state isn't ruled out.", "O₂ is taken as no richer than at 1000 K and 1 bar, and all else is at 0 K. With the Fermi level less than 1.76 eV above the valence-band top its energy is below zero, so it would form until it had pushed the Fermi level back."]}, "run_times": {"this_property": ["Our DFT code, r²SCAN single point (12 atoms, 72 k-points): 7 s on 4 vCPUs (Intel Xeon).", "Our DFT code, HSE06 single point with band energies (12 atoms, 90 k-points, bands at 1 k-point): 43 s on 16 vCPUs (Intel Xeon).", "Our DFT code, r²SCAN single point with band energies (12 atoms, 160 k-points, bands at 4 k-points): 13 s on 4 vCPUs (Intel Xeon).", "Our DFT code, r²SCAN DFPT Γ-point phonons, permittivity and Born charges with their ground state (12 atoms, 120 k-points, further k-points of its own for the field's response): 38 s on 16 vCPUs (AMD EPYC).", "Our DFT code, r²SCAN DFPT Γ-point phonons with their ground state (12 atoms, 480 k-points): 62 s on 16 vCPUs (AMD EPYC).", "pydefect, finite-size charge corrections, 12 runs: 2 to 4 s each on 4 vCPUs (AMD EPYC), summing to 35 s.", "Its runs, timed or not, include those on the perfect crystal, and any on an element, but not those behind its hull of competing phases."]}}